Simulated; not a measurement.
{"formula": "V2GeC", "space_group": "P6_3/mmc", "property": "relaxed structure and ground state", "method": {"name": "optB88-vdW", "program": "VASP 6.6.1", "in_general": "The crystal is relaxed with density functional theory in VASP, a plane-wave PAW code, using optB88-vdW, a nonlocal van der Waals functional, with spin. DFT starts from a learned potential's guess (PET-MAD or PET-OMat) where that lies near the starting structure, and from the starting structure too where the guess goes far. A few collinear magnetic orders are tried wherever a moment survives, and the relaxation keeps the starting symmetry unless such an order lowers it. All this is at 0 K, for perfectly ordered crystals, without zero-point energy, spin–orbit coupling or a Hubbard U. VASP gives the energies, forces and stresses, and our own optimiser moves the atoms and the cell, with the stress corrected for the finite cutoff."}, "values": {"volume_Å3_per_atom": 11.93, "density_g_per_cm3": 6.49, "formation_energy_eV_per_atom": -0.509, "band_gap_eV": 0.0, "magnetic_order": "none"}, "structure": {"cell": {"a": 3.017, "c": 12.105}, "sites": [["V", "4f", "1/3", "2/3", 0.5881], ["Ge", "2c", "1/3", "2/3", 0.25], ["C", "2a", 0, 0, 0]], "relaxed_in": "optB88-vdW", "starting_structure": "a calculated one from the Materials Project", "before_relaxation": {"space_group": "P6_3/mmc", "cell": {"a": 3.005, "c": 12.024}, "sites": [["V", "4f", "1/3", "2/3", 0.5892], ["Ge", "2c", "1/3", "2/3", 0.25], ["C", "2a", 0, 0, 0]]}}, "notes_on_the_results": {"notes": ["Relaxed V₂GeC: space group P6_3/mmc, 8 atoms in the primitive cell, 11.93 Å³ per atom, 6.49 g/cm³", "Neighbours: V has 3 C at 2.04 Å, 3 Ge at 2.62 Å and 9 V (3 at 2.75 and 6 at 3.02 Å). Ge has 6 V at 2.62 Å and 6 Ge at 3.02 Å [distorted anticuboctahedron]. C has 6 V at 2.04 Å [CV₆ octahedron, angles 85 to 95°].", "Formation energy: −0.509 eV per atom, from bcc V (space group Im-3m), Ge (space group Fd-3m) and graphite (space group P6_3/mmc).", "Magnetism: no moments. No lower state came from starting with parallel or opposed spins.", "Band gap (optB88-vdW): none, so it is a metal. The density of states at the Fermi level, averaged over about 0.1 eV, is 0.69 per eV per atom."]}, "run_times": {"this_calculation": ["VASP, optB88-vdW single point, 10 runs (8 atoms): from 59 s to 87 s (both of those: 363 k-points, spin-polarised, light settings) on 16 vCPUs, summing to 12 min.", "VASP, optB88-vdW single point, 2 runs (16 atoms, 162 k-points, spin-polarised, light settings): 2.9 to 3.1 min each on 32 vCPUs (AMD EPYC).", "The learned potential PET-OMat, finite-difference Hessian to precondition DFT's relaxation, 2 runs (8 atoms): 8 to 9 s each on 4 vCPUs (Intel Xeon).", "VASP, optB88-vdW relaxation, 2 runs (8 atoms): 3.5 min (676 k-points, 3 steps) and 4.6 min (300 k-points, 4 steps) on 16 vCPUs.", "VASP, optB88-vdW single point with band energies (8 atoms, 676 k-points, bands at 123 k-points): 3.1 min on 16 vCPUs (Intel Xeon).", "Together these used 9.4 vCPU-hours."]}}